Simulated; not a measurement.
{"formula": "LiNbO3", "space_group": "R3c", "property": "a dopant's or impurity's charge states, levels and formation energy", "of": {"defect": "Ti on Li's site"}, "series": ["Guests on Li's site in LiNbO3 (R3c)", "Ti on Li's site in different crystals"], "results": {"r²SCAN": {"method": {"name": "r²SCAN supercell at one k-point, searched from several starting structures in PBEsol, corrected for its size, and set against HSE06's band edges, with the energies of the states that are stable or nearly so from a larger supercell of 190 atoms", "program": "VASP 6.6.1 for the supercells and the alignment of the band edges, and our DFT code for the host's permittivities, gap in HSE06 and competing phases, with our own scripts for the search, the relaxations and the size correction", "known_error": "As it's run here, against 45 measured levels of 3d metals on a site (19 in Si or Ge), this method was 0.21 eV off on average, or 17% of the gap (101% at worst), and mostly too high, where guessing mid-gap is 24% off. Any that it didn't find in the gap (8) count as at its edge. That missed our pass mark, since it often mistook the change from one guest to another. As it's run here, 30 levels of 3d metals were 0.19 eV from measured ones on average, or 22% of their mean depth, and mostly too high. Any that it didn't find in the gap (1) count as at its edge. The tests of the method as it's run here weren't blind: the calculation, and our rules for which values count, were refined after results on those cases had been seen, though nothing was fitted to them. With earlier builds and no larger supercell, a blind test passed our mark on 28 levels of Ti to Cu, nearly all in tetrahedral semiconductors, whose depths were 0.18 eV from measured ones on average (21% of the mean depth), though both in gaps of over 3.5 eV were 0.8 eV too high. Formation energies were checked only for 8 interstitial 3d metals in Si, and were 0.43 eV (16%) from measured ones on average, and mostly too low.", "formation_energies": "They are VASP's, all lowered by 0.16 eV, which is our DFT code's difference from it on single points at a charge of +3, each with its own elements. That is because VASP's PAW files here are lighter. At a charge of +1 the shifted energy still lies about 0.21 eV below our DFT code's."}, "values": {"host_band_gap_in_HSE06_eV": 5.03, "stable_charges": [3, 2, 1, 0], "further_charges_may_be_stable": true, "transition_levels": [{"charges": "+3/+2", "above_valence_band_eV": 3.88, "below_conduction_band_eV": 1.15}, {"charges": "+2/+1", "above_valence_band_eV": 4.33, "below_conduction_band_eV": 0.7}, {"charges": "+1/0", "above_valence_band_eV": null, "below_conduction_band_eV": null}], "formation_energy_with_fermi_level_at_valence_band_top_eV": {"+3": -11.35, "+2": -7.47, "+1": -3.15, "0": null}, "formation_energy_with_fermi_level_in_mid_gap_eV": -3.81, "growth_for_these_energies": {"favours_the_defect": "most", "chemical_potentials_from_elements_at_0_K_eV": {"Ti": -2.9, "Li": -2.02}, "in_equilibrium_with": ["solid LiNbO₂ from the Materials Project", "solid LiNb₃O₈ from the Materials Project", "solid Ti₁₅NbO₃₂ from the Materials Project"]}, "unpaired_electrons": {"+3": 0, "+2": 1, "+1": 0}, "capture_of_a_carrier": {"charge_before": 2, "captures": "hole", "zero_phonon_line_eV": 3.88, "relaxation_energy_eV": 0.72, "mean_phonon_energy_meV": 79, "huang_rhys_factor": 9.1, "classical_barrier_to_nonradiative_capture_eV": 3.43, "emission_peak_if_radiative_eV": 3.15, "emission_width_at_300_K_eV": 0.59}}, "bader_charges": {"method": "Bader's partition of r²SCAN's density in our DFT code, on VASP's structures and spins, in units of e. They are usually much smaller than formal charges.", "by_the_cell's_charge": {"+3": {"guest": 2.35, "atom_that_it_replaces": 0.91, "nearest_neighbours": [{"element": "O", "count": 6, "mean_charge": -1.26, "in_the_perfect_crystal": -1.26}]}, "+2": {"guest": 2.16, "atom_that_it_replaces": 0.91, "nearest_neighbours": [{"element": "O", "count": 6, "mean_charge": -1.28, "in_the_perfect_crystal": -1.26}]}, "+1": {"guest": 2.1, "atom_that_it_replaces": 0.91, "nearest_neighbours": [{"element": "O", "count": 6, "mean_charge": -1.29, "in_the_perfect_crystal": -1.26}]}}}, "second_code": {"method": "Our DFT code repeated the stable states in r²SCAN as single points on VASP's structures and spins, with its own PAW files and its own energies of the elements. It then searched each for a lower electronic state, with the spin free and the atoms held. The structures, the band edges, any change in a larger supercell and any hydrogen-like estimate are taken from the first calculation, so those aren't checked.", "levels_above_valence_band": {"(+3/+2)": {"VASP_eV": 3.88, "dft_eV": 3.95, "difference_as_percent_of_the_gap": 1.4}, "(+2/+1)": {"VASP_eV": 4.33, "dft_eV": 4.46, "difference_as_percent_of_the_gap": 2.7}}, "formation_energy_from_the_elements_in_mid_gap": {"VASP_eV": -4.54, "dft_eV": -4.7, "difference_as_percent": -3.4}, "search_by_charge": {"+3": "It found no state more than 0.05 eV lower.", "+2": "It found no state more than 0.05 eV lower.", "+1": "It found no state more than 0.05 eV lower."}}, "g0w0": {"method": "Our DFT code ran G₀W₀ from r²SCAN, without spin–orbit coupling, on the host's own cell, with a k-mesh of 3×3×3, and on the defect's closed shells, with the supercell's 80 sites and one k-point. A closed shell's quasiparticle gives the level with the atoms held, and our own code corrects that for the cell's size, taking its charge as a point. VASP's energy of the relaxation that follows is added where an electron leaves, and subtracted where one arrives. A level that takes several electrons at once is the mean of its steps. These levels weren't converged in the cell's size or checked against measurements, and a d or f level can depend strongly on the functional from which G₀W₀ starts.", "host's_gap_eV": 5.3, "levels": {"(+3/+2)": {"r²SCAN's_level_as_percent_of_HSE06's_gap": 77, "G₀W₀'s_level_above_its_valence_band_eV": 4.12, "as_percent_of_its_gap": 78, "steps": [{"from_charge": 3, "to_charge": 2, "G₀W₀'s_level_with_the_atoms_held_eV": 4.62, "r²SCAN's_relaxation_energy_eV": 0.42, "change_in_a_larger_supercell_eV": -0.07}]}, "(+2/+1)": {"r²SCAN's_level_as_percent_of_HSE06's_gap": 86, "doubt": "Our DFT code warned of this quasiparticle, or it mixes several of r²SCAN's orbitals.", "G₀W₀'s_level_above_its_valence_band_eV": 4.53, "as_percent_of_its_gap": 86, "steps": [{"from_charge": 1, "to_charge": 2, "G₀W₀'s_level_with_the_atoms_held_eV": 3.87, "r²SCAN's_relaxation_energy_eV": 0.63, "change_in_a_larger_supercell_eV": 0.04}]}}}}, "HSE06": {"method": {"name": "HSE06 supercell at one k-point, with the atoms relaxed from where r²SCAN left them after a search in PBEsol, and corrected for its size, with r²SCAN's changes of energy in a larger supercell of 190 atoms", "program": "Our DFT code, after the semilocal runs in VASP 6.6.1, with our own scripts for the search, the relaxations and the size correction", "known_error": "As it's run here, against 45 measured levels of 3d metals on a site (19 in Si or Ge), this method was 0.18 eV off on average, or 16% of the gap (101% at worst), where guessing mid-gap is 24% off. Any that it didn't find in the gap (7) count as at its edge. That missed our pass mark, since it often mistook the change from one guest to another. As it's run here, 30 levels of 3d metals were 0.18 eV from measured ones on average, or 21% of their mean depth. Any that it didn't find in the gap (5) count as at its edge. The tests of the method as it's run here weren't blind: the calculation, and our rules for which values count, were refined after results on those cases had been seen, though nothing was fitted to them."}, "values": {"host_band_gap_eV": 5.13, "stable_charges": [3, 2, 1, 0], "transition_levels": [{"charges": "+3/+2", "above_valence_band_eV": 3.75, "below_conduction_band_eV": 1.38}, {"charges": "+2/+1", "above_valence_band_eV": 4.57, "below_conduction_band_eV": 0.56}, {"charges": "+1/0", "above_valence_band_eV": 4.68, "below_conduction_band_eV": 0.45, "doubt": "One of its states may have a widely spread carrier, so it is less sure"}], "capture_of_a_carrier": {"charge_before": 2, "captures": "hole", "zero_phonon_line_eV": 3.75, "relaxation_energy_eV": 1.14, "mean_phonon_energy_meV": 78, "huang_rhys_factor": 14.7, "classical_barrier_to_nonradiative_capture_eV": 1.49, "emission_peak_if_radiative_eV": 2.61, "emission_width_at_300_K_eV": 0.74}}}, "DD-RSH-CAM": {"method": {"name": "DD-RSH-CAM supercell at one k-point, with the atoms relaxed from where r²SCAN left them after a search in PBEsol, and corrected for its size, with r²SCAN's changes of energy in a larger supercell of 190 atoms", "program": "Our DFT code, after the semilocal runs in VASP 6.6.1, with our own scripts for the search, the relaxations and the size correction", "known_error": "As it's run here, against 42 measured levels of 3d metals on a site (19 in Si or Ge), this method was 0.23 eV off on average, or 19% of the gap (89% at worst), where guessing mid-gap is 24% off. Any that it didn't find in the gap (7) count as at its edge. That missed our pass mark, since it often mistook the change from one guest to another. It gave no value for 3 more. As it's run here, 27 levels of 3d metals were 0.44 eV from measured ones on average, or 51% of their mean depth. We count that as a miss. Any that it didn't find in the gap (7) count as at its edge. It gave no value for 3 more, which may be the harder ones. The tests of the method as it's run here weren't blind: the calculation, and our rules for which values count, were refined after results on those cases had been seen, though nothing was fitted to them."}, "values": {"host_band_gap_eV": 6.19, "stable_charges": [3, 2, 1, 0], "transition_levels": [{"charges": "+3/+2", "above_valence_band_eV": 4.22, "below_conduction_band_eV": 1.97}, {"charges": "+2/+1", "above_valence_band_eV": 5.23, "below_conduction_band_eV": 0.96}, {"charges": "+1/0", "above_valence_band_eV": 5.24, "below_conduction_band_eV": 0.96}], "capture_of_a_carrier": {"charge_before": 2, "captures": "hole", "zero_phonon_line_eV": 4.22, "relaxation_energy_eV": 1.27, "mean_phonon_energy_meV": 79, "huang_rhys_factor": 16.2, "classical_barrier_to_nonradiative_capture_eV": 1.7, "emission_peak_if_radiative_eV": 2.95, "emission_width_at_300_K_eV": 0.78}}}}, "agreement": "The functionals r²SCAN, HSE06 and DD-RSH-CAM agree that this defect can turn positive (a donor level), and that it is stable at a charge of +3, +2, +1 and 0. A level counts here however deep it is, and needn't dope the crystal. Further charges may be stable in r²SCAN. Of the levels that can be compared, (+3/+2) differs most: r²SCAN, HSE06 and DD-RSH-CAM put it 77%, 73% and 68% of the way up their gaps, and differ by 9% of the gap. Levels that aren't settled in r²SCAN are left out of this comparison, and may differ more. These results aren't independent: the hybrids start from r²SCAN's structures and spins, or from each other's, and try no other charge, and r²SCAN takes HSE06's band edges.", "formation_energy_from_the_elements_in_mid_gap": {"about": "The guest comes from its element at 0 K, and any atom that it replaces returns to its own, so no compound limits their chemical potentials. The Fermi level is in the middle of HSE06's gap, and each method has its own lowest charge there. The elements have r²SCAN's structures and magnetic orders in each method, but for weak moments and moves worth under 0.05 eV, and any change that r²SCAN found in a larger supercell is added in each. Unless it's noted otherwise, the r²SCAN and rev-vdW-DF2 values are VASP's, shifted by our DFT code's difference from it on single points in r²SCAN. The HSE06 value comes from the same code and supercells as its levels, with no dispersion forces. The rev-vdW-DF2 value comes from single points in VASP on r²SCAN's structures and spins, at each charge within 0.5 eV of the lowest in r²SCAN. HSE06's and rev-vdW-DF2's formation energies haven't been checked against measurements. HSE06's value rests on elemental Ti, and a hybrid is poorly suited to a metal with partly filled d bands.", "r²SCAN": {"program": "VASP, shifted towards our DFT code", "charge": 3, "energy_eV": -4.7}, "HSE06": {"program": "our DFT code", "charge": 3, "energy_eV": -4.7, "by_charge_with_fermi_level_at_valence_band_top_eV": {"+3": -12.39, "+2": -8.64, "+1": -4.07, "0": 0.6}}, "rev-vdW-DF2": {"program": "VASP, shifted towards our DFT code", "charge": 3, "energy_eV": -4.23}, "agreement": {"on_the_sign": "they agree", "spread_eV": 0.47, "spread_as_percent_of_the_mean_size": 10}}, "explaining_quantities": {"about": "These are for the first supercell, and the charges that came out stable, except those whose energy is only an estimate. Each functional relaxes from the last one's structure, and stops once it's predicted to gain under 8 meV more (16 in r²SCAN, after its first step), so distances may be a few hundredths of an Å off its own minimum, or still the last one's. One k-point can split bonds that should be equal, by as much as 6% for a soft centre in a narrow gap, and so a splitting of that size doesn't show a real distortion. A guest's move off its site may be false too. Orbitals are Kohn–Sham ones at the supercell's one k-point, which misses the band edges, and count from that functional's own valence-band top with no correction for the cell's charge, so they aren't transition levels. The nearest atoms needn't all be bonded.", "host_band_edges_on_r²SCAN's_structure_with_the_mean_potentials_aligned": {"r²SCAN": {"valence_band_top_eV": 0.0, "conduction_band_bottom_eV": 3.94}, "HSE06": {"valence_band_top_eV": -0.71, "conduction_band_bottom_eV": 4.32}}, "host_static_permittivity_in_r²SCAN_principal_values": [24.3, 39.6, 39.6], "r²SCAN": {"moments_and_shares": "within VASP's atomic spheres", "nearest_atoms_of_the_replaced_atom_Å": {"O": [2.03, 2.03, 2.03, 2.23, 2.23, 2.23]}, "by_charge": {"+3": {"nearest_atoms_Å": {"O": [1.9, 1.9, 1.91, 2.06, 2.07, 2.07]}, "guest_off_its_site_Å": 0.05, "largest_move_of_a_host_atom_Å": 0.15, "the_cell's_moment_μB": 0, "highest_filled_orbital": {"eV": -0.08, "percent_on_the_guest": 0}, "lowest_empty_orbital": {"eV": 3.55, "percent_on_the_guest": 39}}, "+2": {"nearest_atoms_Å": {"O": [1.96, 1.96, 1.96, 2.07, 2.08, 2.08]}, "guest_off_its_site_Å": 0.11, "largest_move_of_a_host_atom_Å": 0.12, "the_cell's_moment_μB": 1, "moment_on_the_guest_μB": 0.53, "highest_filled_orbital": {"eV": 3.27, "percent_on_the_guest": 51}, "lowest_empty_orbital": {"eV": 3.67, "percent_on_the_guest": 6}}, "+1": {"nearest_atoms_Å": {"O": [1.96, 1.96, 2.01, 2.04, 2.05, 2.13]}, "guest_off_its_site_Å": 0.23, "largest_move_of_a_host_atom_Å": 0.16, "the_cell's_moment_μB": 0, "highest_filled_orbital": {"eV": 3.33, "percent_on_the_guest": 31}, "lowest_empty_orbital": {"eV": 3.72, "percent_on_the_guest": 10}}}}, "HSE06": {"moments_and_shares": "Hirshfeld's and Voronoi's, in our DFT code", "nearest_atoms_of_the_replaced_atom_Å": {"O": [2.06, 2.06, 2.06, 2.24, 2.25, 2.25]}, "by_charge": {"+3": {"nearest_atoms_Å": {"O": [1.9, 1.9, 1.91, 2.05, 2.06, 2.07]}, "guest_off_its_site_Å": 0.08, "largest_move_of_a_host_atom_Å": 0.19, "the_cell's_moment_μB": 0, "highest_filled_orbital": {"eV": -0.08, "percent_on_the_guest": 0}, "lowest_empty_orbital": {"eV": 4.81, "percent_on_the_guest": 37}}, "+2": {"nearest_atoms_Å": {"O": [2.02, 2.02, 2.03, 2.08, 2.08, 2.08]}, "guest_off_its_site_Å": 0.14, "largest_move_of_a_host_atom_Å": 0.11, "the_cell's_moment_μB": 1, "moment_on_the_guest_μB": 0.78, "highest_filled_orbital": {"eV": 3.08, "percent_on_the_guest": 70}, "lowest_empty_orbital": {"eV": 5.01, "percent_on_the_guest": 2}}, "+1": {"nearest_atoms_Å": {"O": [1.98, 2.01, 2.03, 2.03, 2.14, 2.16]}, "guest_off_its_site_Å": 0.23, "largest_move_of_a_host_atom_Å": 0.16, "the_cell's_moment_μB": 0, "moment_on_the_guest_μB": -0.68, "highest_filled_orbital": {"eV": 3.73, "percent_on_the_guest": 6}, "lowest_empty_orbital": {"eV": 5.05, "percent_on_the_guest": 2}}, "0": {"nearest_atoms_Å": {"O": [1.93, 2.05, 2.06, 2.08, 2.1, 2.1]}, "guest_off_its_site_Å": 0.16, "largest_move_of_a_host_atom_Å": 0.17, "the_cell's_moment_μB": 1, "moment_on_the_guest_μB": 0.81, "highest_filled_orbital": {"eV": 4.33, "percent_on_the_guest": 1}, "lowest_empty_orbital": {"eV": 5.1, "percent_on_the_guest": 2}}}}, "DD-RSH-CAM": {"moments_and_shares": "Hirshfeld's and Voronoi's, in our DFT code", "nearest_atoms_of_the_replaced_atom_Å": {"O": [2.08, 2.08, 2.08, 2.25, 2.26, 2.26]}, "by_charge": {"+3": {"nearest_atoms_Å": {"O": [1.9, 1.9, 1.91, 2.02, 2.04, 2.04]}, "guest_off_its_site_Å": 0.1, "largest_move_of_a_host_atom_Å": 0.23, "the_cell's_moment_μB": 0, "highest_filled_orbital": {"eV": -0.07, "percent_on_the_guest": 0}, "lowest_empty_orbital": {"eV": 5.99, "percent_on_the_guest": 8}}, "+2": {"nearest_atoms_Å": {"O": [2.03, 2.03, 2.04, 2.07, 2.07, 2.07]}, "guest_off_its_site_Å": 0.13, "largest_move_of_a_host_atom_Å": 0.11, "the_cell's_moment_μB": 1, "moment_on_the_guest_μB": 0.84, "highest_filled_orbital": {"eV": 2.61, "percent_on_the_guest": 73}, "lowest_empty_orbital": {"eV": 6.09, "percent_on_the_guest": 1}}, "+1": {"nearest_atoms_Å": {"O": [1.98, 2.02, 2.05, 2.06, 2.1, 2.12]}, "guest_off_its_site_Å": 0.18, "largest_move_of_a_host_atom_Å": 0.15, "the_cell's_moment_μB": 0, "moment_on_the_guest_μB": -0.81, "highest_filled_orbital": {"eV": 3.87, "percent_on_the_guest": 2}, "lowest_empty_orbital": {"eV": 6.12, "percent_on_the_guest": 1}}, "0": {"nearest_atoms_Å": {"O": [1.92, 2.05, 2.05, 2.08, 2.08, 2.12]}, "guest_off_its_site_Å": 0.15, "largest_move_of_a_host_atom_Å": 0.21, "the_cell's_moment_μB": 1, "moment_on_the_guest_μB": 0.85, "highest_filled_orbital": {"eV": 3.87, "percent_on_the_guest": 1}, "lowest_empty_orbital": {"eV": 6.21, "percent_on_the_guest": 1}}}}}, "structure": {"host": {"relaxed_in": "r²SCAN", "relaxed_by": "our DFT code", "cell": {"a": 5.138, "c": 13.884}, "sites": [["Li", "6a", 0, 0, 0], ["Nb", "6a", 0, 0, 0.2181], ["O", "18b", 0.0448, 0.3435, 0.2812]], "starting_structure": "a measured one from the Crystallography Open Database"}, "defect_in_r²SCAN": {"supercell_vectors_Å": [[-5.138, -8.899, 0.0], [-10.275, 0.0, 0.0], [-5.138, -2.966, -9.256]], "the_16_nearest_atoms_from_the_guest_by_charge_Å": {"+3": [["O", 1.73, 0.02, -0.78], ["O", -0.89, 1.49, -0.77], ["O", -0.86, -1.52, -0.77], ["O", 0.87, 1.21, 1.41], ["O", 0.62, -1.37, 1.42], ["O", -1.5, 0.14, 1.42], ["Nb", 0.0, 0.0, 3.04], ["Nb", -2.65, 1.56, 0.63], ["Nb", -0.04, -3.08, 0.63], ["Nb", 2.69, 1.51, 0.63], ["O", 1.67, 2.77, -0.79], ["O", 1.55, -2.85, -0.79], ["O", -3.25, 0.07, -0.79], ["Nb", -2.68, -1.46, -1.74], ["Nb", 2.6, -1.6, -1.74], ["Nb", 0.07, 3.05, -1.74]], "+2": [["O", -0.91, 1.52, -0.83], ["O", -0.87, -1.54, -0.84], ["O", 1.78, 0.02, -0.84], ["O", -1.54, 0.13, 1.37], ["O", 0.89, 1.27, 1.38], ["O", 0.65, -1.4, 1.39], ["Nb", 0.0, 0.0, 2.94], ["Nb", -0.03, -3.07, 0.56], ["Nb", 2.67, 1.52, 0.57], ["Nb", -2.65, 1.56, 0.56], ["O", 1.55, -2.85, -0.86], ["O", 1.68, 2.78, -0.86], ["O", -3.26, 0.07, -0.87], ["Nb", 2.59, -1.55, -1.78], ["Nb", -2.65, -1.47, -1.77], ["Nb", 0.05, 3.03, -1.77]], "+1": [["O", -0.79, 1.47, -1.03], ["O", -0.77, -1.59, -0.86], ["O", 0.96, 1.21, 1.29], ["O", -1.43, 0.0, 1.46], ["O", 1.85, -0.03, -0.88], ["O", 0.79, -1.47, 1.33], ["Nb", -2.39, 1.49, 0.43], ["Nb", 0.09, -0.08, 2.91], ["Nb", 0.11, -3.12, 0.51], ["Nb", 2.78, 1.45, 0.48], ["O", -3.1, 0.01, -0.95], ["O", 1.8, 2.75, -0.93], ["O", 1.67, -2.9, -0.94], ["Nb", -2.52, -1.54, -1.86], ["Nb", 0.18, 3.01, -1.88], ["Nb", 2.69, -1.55, -1.81]]}}}, "notes": {"on all the methods": ["Charges from +3 to −1 were calculated, in a supercell of 80 atoms whose images lie 10.3 Å apart. There, at one mean-value k-point, away from Γ, VASP relaxed 64 defect structures with PBEsol, and then, with r²SCAN, the best at each charge that the defect held. A relaxation stops, often at its first step in the second functional, once it is predicted to gain under 4 meV more in the first or 8 meV in the second (16 after its first step), and that gain is counted. One that runs out of steps may have up to 50 meV left. The size correction (after Kumagai and Oba) uses a static permittivity of 24 to 40 by axis. Of the structures in PBEsol, 40 began from random distortions, at charges of +3, +2, +1 and 0, and seven of these came to no usable end. Where PBEsol left other forms near the best there, the lowest few were relaxed in r²SCAN too. That stage, with its finds carried to nearby charges, lowered the first supercell's own state by 0.77 eV at +1. Since the first supercell's size can decide between close structures, one more of them, at a charge of 0, was relaxed in r²SCAN in a larger one too. No clearly lower state came of that.", "Only the nearest neighbours are listed, so longer bonds may be left out.", "Every value leaves out spin–orbit coupling, which in r²SCAN narrows the host's gap by 0.04 eV (1%).", "The host was relaxed with its symmetry kept. On a coarser k-mesh that both codes took, VASP's gap with the supercell's PAW files differs from our DFT code's in HSE06 by −0.108 eV (−2.2%), and in DD-RSH-CAM by −0.125 eV (−2.1%). The conduction-band bottom is set by our DFT code's gap, so depths below it from VASP's cells would change by as much against VASP's own.", "DD-RSH-CAM's share of exact exchange comes from the electronic permittivity in r²SCAN, and wasn't made self-consistent. Fitted to the screening in the random-phase approximation on r²SCAN's bands, its inverse range is 1.40 Å⁻¹.", "The search can still miss a lower structure. In 91 settled defects of a random sample, twelve further random starting structures at each charge that they held lowered the least energy at some Fermi level by over 0.1 eV in 11, in r²SCAN's first supercell. The median of those falls was 0.4 eV (17% of the gap), and the largest 1.9 eV. Counting unstable charges too, 27 of 424 states fell by over 0.1 eV. This record's values include no such further random structures.", "To scale any error here, 0.1 eV is 2% of this crystal's gap in HSE06. The tests and other runs of ours that the methods' notes cite mostly used earlier builds of the programs."], "on r²SCAN": ["Aligned by the mean electrostatic potential, HSE06's valence-band top lies 0.71 eV below r²SCAN's, and its conduction-band bottom 0.38 eV above r²SCAN's, whose gap is 3.94 eV with the supercell's settings. Unless it is said below, a deep level stays put while those edges move, so its depth changes by that edge's shift.", "With r²SCAN, VASP also relaxed the states that are stable or nearly so in a larger supercell, of 190 atoms whose images lie 13.7 Å apart, and corrected them likewise. That changed their energies by +0.05 eV at +3, −0.03 eV at +2, +0.01 eV at +1 and +0.15 eV at 0. The results include those changes, while the structures and the relaxation that follows a capture are the first cell's. Any other charge takes the change of the nearest one that was repeated. Counting from the valence-band top, the first cell alone gave (+3/+2) at 3.95 eV; (+2/+1) at 4.29 eV; (+1/0) at 4.92 eV.", "The level (+1/0) isn't settled: at a charge of 0, its electron might trap itself in so polar a crystal, and no distortion that would trap it was calculated. It isn't known whether the defect can turn negative.", "At a charge of +3, it has 6 O at 1.90 to 2.07 Å, where Li had 6 O at 2.05 to 2.24 Å. At a charge of +2, with one unpaired electron and 54% of the atoms' spin on one Ti, it has 6 O at 1.96 to 2.08 Å, where Li had 6 O at 2.05 to 2.24 Å. At a charge of +1, it has 6 O at 1.96 to 2.13 Å, where Li had 6 O at 2.05 to 2.24 Å.", "At a charge of +2 the defect can capture a hole from the valence-band top, which frees 3.88 eV. The atoms then move, by 1.2 amu^½ Å in mass-weighted distance, and give 0.72 eV to phonons, so the emission peaks at 3.15 eV. Of that relaxation, 0.42 eV is the correction for the cell's size, mostly for the ions' polarisation beyond it. The motion and its forces are only those within the cell. By the forces that set off that motion, the phonons' mean energy is 79 meV, and so the Huang–Rhys factor is 9.1. That makes the band 0.57 eV wide at half its height in the cold, and 0.59 eV at 300 K. The two states' parabolas cross 3.4 eV up, which is the classical barrier to capture without light. Any error in HSE06's gap passes into these energies. Stiff modes rule the phonons' mean energy, so the Huang–Rhys factor is a lower bound. This isn't the light of a transition within Ti's own d or f shells, which wasn't calculated. The hole is taken from its band's edge, though by this method it first traps itself in this crystal, by 0.74 eV, which would lower the zero-phonon line by as much. In our tests of an earlier version of this method in GaN, emission peaks were 0.15 to 0.9 eV too low, or 4 to 26% of its gap.", "Where Ti has a partly filled d or f shell, its levels are less sure, since r²SCAN misplaces such a shell.", "These further numbers aren't settled. By r²SCAN's own states, at +3, +2, +1 and 0, (+1/0) lies 0.03 eV inside the conduction band. A carrier in a wide orbital is counted from its band edge there, and moves with it from r²SCAN to HSE06. The energy of so spread an electron depends on the cell. At its one k-point, the perfect crystal's lowest empty level lies 0.00 eV above the conduction-band bottom.", "These numbers aren't settled, and are only for information. With the Fermi level at the valence-band top, the formation energy came out at 1.87 eV or less at a charge of 0. A bound isn't a run's energy, but that of the next charge with a weakly bound carrier added.", "O₂ is taken as no richer than at 1000 K and 1 bar, and all else is at 0 K. With the Fermi level less than 3.78 eV above the valence-band top its energy is below zero, so it would form until it had pushed the Fermi level back.", "In such a compound of Nb, HSE06's gap may be too wide as well as too narrow, and the levels' depths err with it. The edges' error also passes into the formation energies of charged states, and of those with a shallow or localised carrier.", "The chemical potentials rest on energies at 0 K in r²SCAN, by our DFT code, of the elements, the host and any competing phases, each relaxed within its symmetry and searched for lower magnetic states in small cells. Those phases were picked from lists of known and predicted crystals by earlier calculations and learned potentials' estimates, so one may have been missed. Unmeasured cells that seem to be only the host with a little of the guest weren't counted.", "The potentials depend on a compound of which our lists have no measured structure. If it isn't really so stable, the defect would usually cost less."], "on HSE06": ["Our DFT code then relaxed the perfect cell and four of the defect's structures in HSE06, on the same lattice. The perfect cell's atoms moved by up to 0.06 Å, which gained 0.96 eV, and the defect's structures were given the same moves beforehand. The valence-band top and the gap of 5.13 eV are HSE06's by our DFT code for the crystal's own cell, whose atoms were relaxed likewise, but on a k-mesh and with its symmetry kept. That widened the gap by 0.10 eV.", "A carrier is widely spread in the hybrid. Such an electron's level is less sure, and for interstitial 3d metals in Si has come out too shallow.", "At each structure's end our DFT code searched for a lower electronic state, with the net spin free. The atoms were held in that search, so it can miss a state that is lower only once they have moved. At a charge of +1 the state that counts is that search's, with opposed moments and no net spin, and lies 0.11 eV below the state with no net spin from which the search began, which is part of its gain on relaxing.", "With r²SCAN, VASP also relaxed the states that are stable or nearly so in a larger supercell, of 190 atoms whose images lie 13.7 Å apart, and corrected them likewise. That changed their energies by +0.05 eV at +3, −0.03 eV at +2, +0.01 eV at +1 and +0.15 eV at 0. HSE06 wasn't run in that cell, and its energies at those charges are given the same changes. Any other charge takes the change of the nearest one that was repeated.", "As the Fermi level rises through the gap, the defect's charge goes from +3 to +2, then +1, then 0. (+3/+2) lies 3.75 eV above the valence-band top and 1.38 eV below the conduction-band bottom. (+2/+1) lies 4.57 eV above the valence-band top and 0.56 eV below the conduction-band bottom. (+1/0) lies 4.68 eV above the valence-band top and 0.45 eV below the conduction-band bottom. No negative state was found to be stable in the gap.", "Counting from the valence-band top, the study from r²SCAN's energies, in HSE06's gap of 5.03 eV on r²SCAN's structure, has (+3/+2) at 3.88 eV; (+2/+1) at 4.33 eV; (+1/0) not settled.", "At a charge of +3, it has 6 O at 1.90 to 2.07 Å, where Li had 6 O at 2.09 to 2.26 Å. At a charge of +2, with one unpaired electron and 79% of the atoms' spin on one Ti, it has 6 O at 2.02 to 2.08 Å, where Li had 6 O at 2.09 to 2.26 Å. At a charge of +1, it has 6 O at 1.98 to 2.16 Å, where Li had 6 O at 2.09 to 2.26 Å. At a charge of 0, with one unpaired electron and 79% of the atoms' spin on one Ti, it has 6 O at 1.93 to 2.10 Å, where Li had 6 O at 2.09 to 2.26 Å.", "The defect's own relaxation in HSE06 gained 0.10 eV at +3, 0.04 eV at +2, 0.31 eV at +1 and 0.11 eV at 0. At a charge of 0 a carrier has a wide orbital, which in so small a cell gains up to 0.15 eV too much by exchange with itself, so it may be bound that much less.", "At a charge of +2 the defect can capture a hole from the valence-band top, which frees 3.75 eV. The atoms then move, by 1.5 amu^½ Å in mass-weighted distance, and give 1.14 eV to phonons, so the emission peaks at 2.61 eV. Of that relaxation, 0.44 eV is the correction for the cell's size, mostly for the ions' polarisation beyond it. The motion and its forces are only those within the cell. By the forces that set off that motion, the phonons' mean energy is 78 meV, and so the Huang–Rhys factor is 15. That makes the band 0.70 eV wide at half its height in the cold, and 0.74 eV at 300 K. The two states' parabolas cross 1.5 eV up, which is the classical barrier to capture without light. Any error in HSE06's gap passes into these energies. Stiff modes rule the phonons' mean energy, so the Huang–Rhys factor is a lower bound. This isn't the light of a transition within Ti's own d or f shells, which wasn't calculated. This hybrid's light, as it's calculated here, wasn't checked against measurement.", "Where Ti has a partly filled d or f shell, its levels are less sure, since its starting structures and spins come from semilocal functionals, and a hybrid too can misplace such a shell.", "The charge +1 is stable by only 0.05 eV, which is within this method's error, so it may not be stable at all. In such a compound of Nb, HSE06's gap may be too wide as well as too narrow, and the levels' depths err with it."], "on DD-RSH-CAM": ["Our DFT code then relaxed the perfect cell and four of the defect's structures in DD-RSH-CAM, on the same lattice. The perfect cell's atoms moved by up to 0.08 Å, which gained 1.75 eV, and the defect's structures were given the same moves beforehand. The valence-band top and the gap of 6.19 eV are DD-RSH-CAM's by our DFT code for the crystal's own cell, whose atoms were relaxed likewise, but on a k-mesh and with its symmetry kept. That widened the gap by 0.16 eV. DD-RSH-CAM's share of exact exchange falls from 100% at short range to 20% at long range, which is the inverse of the crystal's electronic permittivity, and is half way between at 0.3 Å. Where a band edge is made of d levels whose shell isn't full, DD-RSH-CAM's gap can be far too wide: by 1 to 3 eV in the monoxides from MnO to NiO (Liu et al., 2020, J. Phys.: Condens. Matter 32, 015502). In our tests it is 0.7 eV too wide in TiO₂, whose shell is empty, and in LiCoO₂, whose cobalt has no moment, it is 6.5 eV where HSE06 gives 4.2.", "At each structure's end our DFT code searched for a lower electronic state, with the net spin free. The atoms were held in that search, so it can miss a state that is lower only once they have moved. At a charge of +1 the state that counts is that search's, with opposed moments and no net spin, and lies 0.53 eV below the state with no net spin from which the search began, which is part of its gain on relaxing.", "With r²SCAN, VASP also relaxed the states that are stable or nearly so in a larger supercell, of 190 atoms whose images lie 13.7 Å apart, and corrected them likewise. That changed their energies by +0.05 eV at +3, −0.03 eV at +2, +0.01 eV at +1 and +0.15 eV at 0. DD-RSH-CAM wasn't run in that cell, and its energies at those charges are given the same changes. Any other charge takes the change of the nearest one that was repeated.", "As the Fermi level rises through the gap, the defect's charge goes from +3 to +2, then +1, then 0. (+3/+2) lies 4.22 eV above the valence-band top and 1.97 eV below the conduction-band bottom. (+2/+1) lies 5.23 eV above the valence-band top and 0.96 eV below the conduction-band bottom. (+1/0) lies 5.24 eV above the valence-band top and 0.96 eV below the conduction-band bottom. No negative state was found to be stable in the gap.", "Counting from the valence-band top, the study from r²SCAN's energies, in HSE06's gap of 5.0 eV, has (+3/+2) at 3.88 eV; (+2/+1) at 4.33 eV; (+1/0) not settled. That puts (+3/+2) 1.15 eV and (+2/+1) 0.70 eV below HSE06's conduction-band bottom.", "At a charge of +3, it has 6 O at 1.90 to 2.04 Å, where Li had 6 O at 2.10 to 2.27 Å. At a charge of +2, with one unpaired electron and 84% of the atoms' spin on one Ti, it has 6 O at 2.03 to 2.07 Å, where Li had 6 O at 2.10 to 2.27 Å. At a charge of +1, it has 6 O at 1.98 to 2.12 Å, where Li had 6 O at 2.10 to 2.27 Å. At a charge of 0, with one unpaired electron and 85% of the atoms' spin on one Ti and two Nb, it has 6 O at 1.92 to 2.12 Å, where Li had 6 O at 2.10 to 2.27 Å.", "The defect's own relaxation in DD-RSH-CAM gained 0.23 eV at +3, 0.05 eV at +2, 0.81 eV at +1 and 0.47 eV at 0.", "At a charge of +2 the defect can capture a hole from the valence-band top, which frees 4.22 eV. The atoms then move, by 1.5 amu^½ Å in mass-weighted distance, and give 1.27 eV to phonons, so the emission peaks at 2.95 eV. Of that relaxation, 0.45 eV is the correction for the cell's size, mostly for the ions' polarisation beyond it. The motion and its forces are only those within the cell. By the forces that set off that motion, the phonons' mean energy is 79 meV, and so the Huang–Rhys factor is 16. That makes the band 0.75 eV wide at half its height in the cold, and 0.78 eV at 300 K. The two states' parabolas cross 1.7 eV up, which is the classical barrier to capture without light. Any error in DD-RSH-CAM's gap passes into these energies. Stiff modes rule the phonons' mean energy, so the Huang–Rhys factor is a lower bound. This isn't the light of a transition within Ti's own d or f shells, which wasn't calculated. This hybrid's light, as it's calculated here, wasn't checked against measurement.", "Where Ti has a partly filled d or f shell, its levels are less sure, since its starting structures and spins come from semilocal functionals, and a hybrid too can misplace such a shell.", "The charge +1 is stable by only 0.01 eV, which is within this method's error, so it may not be stable at all."]}, "run_times": ["HSE06 single point, with a search for lower states, in our DFT code, 2 runs (80 atoms): 299 to 359 s each on 8 vCPUs (AMD EPYC, Intel Xeon).", "HSE06 relaxation, with a search for lower states, in our DFT code, 5 runs (80 atoms): 281 to 3,263 s each on 8 vCPUs (AMD EPYC, Intel Xeon).", "HSE06 band edges of the host in our DFT code (10 atoms): 14 s on 16 vCPUs (AMD EPYC).", "HSE06 relaxation of the host's own cell in our DFT code (10 atoms): 31 s on 8 vCPUs (AMD EPYC).", "HSE06 band edges of the host in our DFT code (10 atoms): 104 s on 8 vCPUs (Intel Xeon).", "DD-RSH-CAM single point, with a search for lower states, in our DFT code, 2 runs (80 atoms): 157 to 384 s each on 8 vCPUs (AMD EPYC).", "DD-RSH-CAM relaxation, with a search for lower states, in our DFT code, 5 runs (80 atoms): 386 to 9,665 s each on 8 vCPUs (AMD EPYC, Intel Xeon).", "DD-RSH-CAM band edges of the host in our DFT code (10 atoms): 30 s on 16 vCPUs (AMD EPYC).", "DD-RSH-CAM relaxation of the host's own cell in our DFT code (10 atoms): 57 s on 8 vCPUs (AMD EPYC).", "DD-RSH-CAM band edges of the host in our DFT code (10 atoms): 84 s on 8 vCPUs (Intel Xeon).", "HSE06 single point of a reference in our DFT code, 2 runs (1 to 2 atoms): 10 to 37 s each on 8 vCPUs (AMD EPYC).", "r²SCAN single point, with a search for lower states, in our DFT code, 4 runs (80 atoms): 29 to 181 s each on 8 vCPUs (AMD EPYC).", "r²SCAN single point of a reference in our DFT code, 2 runs (1 to 2 atoms): 3 to 6 s each on 8 vCPUs (AMD EPYC).", "G₀W₀ of the host in our DFT code (10 atoms): 11 s on 16 vCPUs (AMD EPYC).", "G₀W₀ of a doped supercell in our DFT code, 2 runs (80 atoms): 75 to 86 s each on 16 vCPUs (AMD EPYC)."]}